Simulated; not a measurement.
{"material": "amorphous Zr₆₀B₂₆Ta₁₄", "nominal_atomic_percent": {"B": 26.0, "Ta": 14.0, "Zr": 60.0}, "how_its_cells_were_made": "The learned potential PET-MAD-S 1.6 cooled 6 melts of about 100 atoms (starting temperature 4300 to 4500 K) at 120 K/ps, with its pressure corrected to DFT's, to 45% of their starting temperature, and then to 300 K in a few ps. VASP, in r²SCAN at one k-point, without spin, then relaxed each glass's atoms and volume at 0 K. So fast a quench leaves more disorder than a real glass has, and the composition may really crystallise or unmix.", "cell": "Number 4 of 6. One cell's values scatter about the glass's.", "atoms_in_the_cell": {"B": 26, "Ta": 14, "Zr": 60}, "structure": {"method": "A learned potential's quench, relaxed in r²SCAN by VASP.", "cubic_cell_side_angstrom": 12.186, "positions_angstrom": {"B": [[11.86, 3.1, 10.33], [8.25, 9.65, 0.65], [0.7, 12.13, 11.84], [5.99, 10.6, 5.21], [8.82, 4.66, 0.82], [8.5, 3.7, 6.78], [4.46, 6.67, 2.91], [11.25, 6.04, 2.38], [1.39, 7.14, 0.47], [5.86, 3.44, 11.69], [1.25, 6.57, 6.96], [9.31, 7.98, 7.27], [6.82, 1.2, 9.79], [2.42, 2.94, 7.8], [7.79, 5.64, 1.78], [5.69, 7.63, 11.49], [0.34, 1.45, 3.14], [7.75, 7.32, 7.48], [4.15, 7.53, 7.93], [2.91, 10.52, 8.8], [7.07, 4.54, 6.08], [0.64, 8.25, 6.55], [0.11, 6.14, 1.06], [4.47, 0.16, 1.37], [2.74, 3.13, 2.31], [2.16, 7.12, 11.12]], "Ta": [[3.79, 7.4, 0.64], [7.64, 8.77, 10.94], [5.85, 6.57, 6.41], [9.08, 7.17, 3.39], [12.11, 0.07, 4.9], [11.33, 6.71, 7.66], [9.61, 4.64, 3.01], [1.14, 9.63, 4.26], [2.46, 0.59, 2.54], [1.23, 10.52, 6.88], [6.1, 7.45, 9.07], [0.81, 1.96, 0.88], [6.09, 0.99, 12.02], [3.83, 2.4, 0.39]], "Zr": [[3.96, 8.95, 10.35], [0.87, 4.35, 6.31], [4.91, 3.27, 6.31], [8.83, 12.02, 4.91], [3.04, 0.52, 7.84], [5.95, 0.35, 6.51], [1.85, 2.21, 10.26], [0.21, 1.72, 7.82], [4.81, 2.13, 3.34], [1.84, 8.09, 8.71], [10.24, 1.9, 2.52], [6.69, 7.84, 1.67], [11.96, 6.68, 4.74], [2.91, 7.62, 5.69], [3.52, 11.37, 4.84], [7.87, 9.85, 8.01], [3.19, 12.02, 11.44], [5.71, 10.31, 0.25], [10.51, 11.74, 7.5], [7.0, 4.63, 8.45], [7.28, 3.06, 1.58], [10.55, 2.67, 5.55], [4.86, 2.54, 9.54], [11.03, 4.21, 0.14], [2.16, 2.05, 5.06], [6.32, 11.52, 3.01], [0.4, 4.0, 2.99], [12.05, 11.53, 1.95], [1.46, 9.51, 12.01], [7.68, 8.79, 5.34], [7.64, 2.58, 4.82], [6.47, 5.39, 3.87], [11.84, 8.42, 2.01], [10.69, 9.26, 5.65], [8.56, 12.17, 0.91], [8.31, 1.63, 7.96], [8.28, 2.74, 10.97], [4.8, 4.81, 1.46], [10.91, 1.02, 10.96], [1.07, 4.99, 9.29], [10.9, 9.3, 8.76], [7.13, 5.59, 11.53], [3.28, 4.81, 4.19], [10.25, 4.0, 8.65], [8.44, 11.67, 10.25], [9.13, 6.85, 9.46], [3.29, 9.95, 2.08], [5.47, 11.44, 9.47], [10.54, 10.0, 11.87], [3.56, 5.2, 7.75], [11.91, 7.11, 10.92], [5.08, 8.67, 4.05], [9.04, 5.83, 5.99], [4.17, 5.55, 10.59], [1.97, 6.94, 2.76], [4.59, 9.72, 7.15], [9.57, 7.02, 0.63], [1.93, 4.73, 0.29], [0.78, 11.3, 9.62], [9.4, 9.92, 2.8]]}}, "density": {"method": "The volume that VASP's r²SCAN gave after the learned potential's quench.", "known_error": "Against 31 measured amorphous metals it was 3% high on average, and its root-mean-square error in a change was 9%.", "g_per_cm3": 7.6}, "resistivity": {"method": "Calculated by the Kubo–Greenwood formula, in r²SCAN without spin, by our plane-wave PAW DFT code, at 500 eV on a shifted 3×3×3 mesh. The formula's delta function is broadened to a half-width of 0.1 eV at 1/e of its height. The conductivity is averaged over the axes. The structure is VASP's relaxed one, with no thermal motion, so the temperature enters only by the Fermi function. Spin–orbit coupling, localisation beyond the cell, and a real sample's impurities, voids and surfaces are left out.", "known_error": "It narrowly missed our bar on 93 measured amorphous metals with under 40% of Mn, Fe and Co. It was about 10% low on average, and the root-mean-square error of the logarithm was 26% (32% among films), against 53% for one constant. By a split made afterwards, the 71 that are based on transition metals give 21% against 28%, with 83% of clearly different pairs in the right order, where our bar is 85%. All ten that measure over 300 µΩ cm came out at 0.4 to 0.7 of that. Only one of the 93 held nitrogen, and none was a boride or phosphide of an early transition metal.", "at_300_k_microohm_cm": 159.0, "at_other_broadenings_microohm_cm": {"0.05 eV": 162.0, "0.2 eV": 162.0, "0.4 eV": 165.0}, "notes_on_the_results": {"cautions": ["Among the checked alloys that were calculated at 100 to 200 µΩ cm, one constant did as well as this method (22%), so a small difference from another such alloy may not be real."]}}, "density_of_states": {"method": "Our sums over the same levels, in r²SCAN without spin, by our plane-wave PAW DFT code, each broadened by exp(−x²/s²) with s = 0.15 eV, and counting both spins.", "known_error": "It wasn't checked against measurements. A measured Sommerfeld coefficient is larger than the bare one, by the electrons' coupling to vibrations and spins.", "at_the_fermi_level_per_ev_and_atom": 0.83}, "run_times": ["r²SCAN ground state and Kubo–Greenwood sums in our DFT code (100 atoms): 260 s on 16 vCPUs (AMD EPYC)."]}